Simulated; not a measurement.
{"formula": "La10Si8O3", "space_group": "P6/mmm", "property": "shifts of the vibrations at Γ with pressure", "method": {"name": "harmonic modes at Γ, from force constants by perturbation theory in r²SCAN, in cells with 2% less and more volume, with the shape and atoms relaxed", "program": "The DFT code, with our own scripts for the modes and their slopes", "known_error": "In our only test on a metal, Sb, the slope was nearly twice the measured one, while in 14 insulators without moments, half of 62 measured slopes, all under 10 cm⁻¹ per GPa, were met within 0.4."}, "notes": ["A Grüneisen parameter is −d ln ν/d ln V, and a slope is that times the frequency over the bulk modulus, both at zero pressure and 0 K.", "A line whose frequency is imaginary or zero is given no shift.", "Under 50 cm⁻¹ neither a Grüneisen parameter nor a slope counts as a value, since a small error in the forces can change them much.", "In our tests, two codes' Grüneisen parameters differed by up to 0.15 for lines above 170 cm⁻¹, and mostly by up to 0.4 for those from 90 to 150, and none under 90 was compared. For a line near 90 cm⁻¹ that pressure softens fast, they were −5.9 and −4.4.", "A negative frequency is an imaginary one.", "The k-points can move a metal's low modes far: in our tests a denser mesh raised one by half in one metal, and made a large imaginary one real in another."], "caution": "Some of these results are doubtful; see the notes after them.", "values": {"highest_mode_slope_cm-1_per_GPa": null, "highest_mode_gruneisen_parameter": null, "least_gruneisen_parameter_of_modes_from_50_cm-1": null, "modes": [{"frequency_cm-1": -82, "symmetry": "E1u", "allowed_in": "infrared", "gruneisen_parameter": null, "slope_cm-1_per_GPa": null, "kinetic_energy_and_motion": "O 71%, La 27%"}, {"frequency_cm-1": -31, "symmetry": "B2u", "allowed_in": "neither Raman nor infrared", "gruneisen_parameter": null, "slope_cm-1_per_GPa": null, "kinetic_energy_and_motion": "La 51%, O 49%"}, {"frequency_cm-1": 40, "symmetry": "B1u", "allowed_in": "neither Raman nor infrared", "gruneisen_parameter": null, "slope_cm-1_per_GPa": null, "kinetic_energy_and_motion": "La 64%, O 35%"}, {"frequency_cm-1": 42, "symmetry": "E1u", "allowed_in": "infrared", "gruneisen_parameter": null, "slope_cm-1_per_GPa": null, "kinetic_energy_and_motion": "La 72%"}, {"frequency_cm-1": 63, "symmetry": "A2g", "allowed_in": "neither Raman nor infrared", "gruneisen_parameter": null, "slope_cm-1_per_GPa": null, "kinetic_energy_and_motion": "La 90%"}, {"frequency_cm-1": 82, "symmetry": "E2u", "allowed_in": "neither Raman nor infrared", "gruneisen_parameter": null, "slope_cm-1_per_GPa": null, "kinetic_energy_and_motion": "La 94%"}, {"frequency_cm-1": 87, "symmetry": "E2g", "allowed_in": "Raman", "gruneisen_parameter": null, "slope_cm-1_per_GPa": null, "kinetic_energy_and_motion": "La 99%"}, {"frequency_cm-1": 91, "symmetry": "A2u", "allowed_in": "infrared", "gruneisen_parameter": null, "slope_cm-1_per_GPa": null, "kinetic_energy_and_motion": "La 96%"}, {"frequency_cm-1": 94, "symmetry": "E1g", "allowed_in": "Raman", "gruneisen_parameter": null, "slope_cm-1_per_GPa": null, "kinetic_energy_and_motion": "La 93%"}, {"frequency_cm-1": 96, "symmetry": "B1g", "allowed_in": "neither Raman nor infrared", "gruneisen_parameter": null, "slope_cm-1_per_GPa": null, "kinetic_energy_and_motion": "La 99%"}, {"frequency_cm-1": 99, "symmetry": "B1u", "allowed_in": "neither Raman nor infrared", "gruneisen_parameter": null, "slope_cm-1_per_GPa": null, "kinetic_energy_and_motion": "La 78%, O 18%"}, {"frequency_cm-1": 100, "symmetry": "B2u", "allowed_in": "neither Raman nor infrared", "gruneisen_parameter": null, "slope_cm-1_per_GPa": null, "kinetic_energy_and_motion": "La 79%, O 21%"}, {"frequency_cm-1": 108, "symmetry": "E1u", "allowed_in": "infrared", "gruneisen_parameter": null, "slope_cm-1_per_GPa": null, "kinetic_energy_and_motion": "La 96%"}, {"frequency_cm-1": 111, "symmetry": "E2g", "allowed_in": "Raman", "gruneisen_parameter": null, "slope_cm-1_per_GPa": null, "kinetic_energy_and_motion": "La 99%"}, {"frequency_cm-1": 115, "symmetry": "E1u", "allowed_in": "infrared", "gruneisen_parameter": null, "slope_cm-1_per_GPa": null, "kinetic_energy_and_motion": "La 98%"}, {"frequency_cm-1": 118, "symmetry": "E2u", "allowed_in": "neither Raman nor infrared", "gruneisen_parameter": null, "slope_cm-1_per_GPa": null, "kinetic_energy_and_motion": "La 96%"}, {"frequency_cm-1": 119, "symmetry": "A1g", "allowed_in": "Raman", "gruneisen_parameter": null, "slope_cm-1_per_GPa": null, "kinetic_energy_and_motion": "La 100%"}, {"frequency_cm-1": 120, "symmetry": "E1u", "allowed_in": "infrared", "gruneisen_parameter": null, "slope_cm-1_per_GPa": null, "kinetic_energy_and_motion": "La 72%, O 27%"}, {"frequency_cm-1": 128, "symmetry": "A2u", "allowed_in": "infrared", "gruneisen_parameter": null, "slope_cm-1_per_GPa": null, "kinetic_energy_and_motion": "La 91%"}, {"frequency_cm-1": 146, "symmetry": "B2u", "allowed_in": "neither Raman nor infrared", "gruneisen_parameter": null, "slope_cm-1_per_GPa": null, "kinetic_energy_and_motion": "La 69%, O 30%"}, {"frequency_cm-1": 165, "symmetry": "E1u", "allowed_in": "infrared", "gruneisen_parameter": null, "slope_cm-1_per_GPa": null, "kinetic_energy_and_motion": "O 49%, La 35%, Si 17%"}, {"frequency_cm-1": 166, "symmetry": "B1u", "allowed_in": "neither Raman nor infrared", "gruneisen_parameter": null, "slope_cm-1_per_GPa": null, "kinetic_energy_and_motion": "La 54%, O 46%"}, {"frequency_cm-1": 170, "symmetry": "A2g", "allowed_in": "neither Raman nor infrared", "gruneisen_parameter": null, "slope_cm-1_per_GPa": null, "kinetic_energy_and_motion": "Si 90%"}, {"frequency_cm-1": 173, "symmetry": "A2u", "allowed_in": "infrared", "gruneisen_parameter": null, "slope_cm-1_per_GPa": null, "kinetic_energy_and_motion": "Si 90%"}, {"frequency_cm-1": 176, "symmetry": "B2g", "allowed_in": "neither Raman nor infrared", "gruneisen_parameter": null, "slope_cm-1_per_GPa": null, "kinetic_energy_and_motion": "Si 100%"}, {"frequency_cm-1": 178, "symmetry": "B1g", "allowed_in": "neither Raman nor infrared", "gruneisen_parameter": null, "slope_cm-1_per_GPa": null, "kinetic_energy_and_motion": "Si 99%"}, {"frequency_cm-1": 193, "symmetry": "A2u", "allowed_in": "infrared", "gruneisen_parameter": null, "slope_cm-1_per_GPa": null, "kinetic_energy_and_motion": "Si 85%"}, {"frequency_cm-1": 198, "symmetry": "E1u", "allowed_in": "infrared", "gruneisen_parameter": null, "slope_cm-1_per_GPa": null, "kinetic_energy_and_motion": "Si 73%, O 17%"}, {"frequency_cm-1": 199, "symmetry": "E2u", "allowed_in": "neither Raman nor infrared", "gruneisen_parameter": null, "slope_cm-1_per_GPa": null, "kinetic_energy_and_motion": "Si 97%"}, {"frequency_cm-1": 204, "symmetry": "E1g", "allowed_in": "Raman", "gruneisen_parameter": null, "slope_cm-1_per_GPa": null, "kinetic_energy_and_motion": "Si 93%"}, {"frequency_cm-1": 212, "symmetry": "E2g", "allowed_in": "Raman", "gruneisen_parameter": null, "slope_cm-1_per_GPa": null, "kinetic_energy_and_motion": "Si 99%"}, {"frequency_cm-1": 222, "symmetry": "E1u", "allowed_in": "infrared", "gruneisen_parameter": null, "slope_cm-1_per_GPa": null, "kinetic_energy_and_motion": "Si 79%, O 15%"}, {"frequency_cm-1": 244, "symmetry": "B1u", "allowed_in": "neither Raman nor infrared", "gruneisen_parameter": null, "slope_cm-1_per_GPa": null, "kinetic_energy_and_motion": "Si 96%"}, {"frequency_cm-1": 245, "symmetry": "E2g", "allowed_in": "Raman", "gruneisen_parameter": null, "slope_cm-1_per_GPa": null, "kinetic_energy_and_motion": "Si 99%"}, {"frequency_cm-1": 330, "symmetry": "A1g", "allowed_in": "Raman", "gruneisen_parameter": null, "slope_cm-1_per_GPa": null, "kinetic_energy_and_motion": "Si 100%"}, {"frequency_cm-1": 337, "symmetry": "E1u", "allowed_in": "infrared", "gruneisen_parameter": null, "slope_cm-1_per_GPa": null, "kinetic_energy_and_motion": "Si 98%; stretches Si–Si"}, {"frequency_cm-1": 387, "symmetry": "E2u", "allowed_in": "neither Raman nor infrared", "gruneisen_parameter": null, "slope_cm-1_per_GPa": null, "kinetic_energy_and_motion": "O 93%; stretches La–O"}, {"frequency_cm-1": 387, "symmetry": "E2g", "allowed_in": "Raman", "gruneisen_parameter": null, "slope_cm-1_per_GPa": null, "kinetic_energy_and_motion": "Si 100%; stretches Si–Si"}, {"frequency_cm-1": 392, "symmetry": "A2u", "allowed_in": "infrared", "gruneisen_parameter": null, "slope_cm-1_per_GPa": null, "kinetic_energy_and_motion": "O 94%; stretches La–O"}, {"frequency_cm-1": 411, "symmetry": "B2u", "allowed_in": "neither Raman nor infrared", "gruneisen_parameter": null, "slope_cm-1_per_GPa": null, "kinetic_energy_and_motion": "Si 99%; stretches Si–Si"}], "bulk_modulus_GPa": 83, "percent_change_of_axes_for_1_percent_of_volume": {"a": 0.39, "c": 0.22}}, "structure": {"cell": {"a": 10.982, "c": 4.679}, "sites": [["La", "1a", 0, 0, 0], ["La", "3g", 0.5, 0, 0.5], ["La", "6l", 0.2097, 0.4194, 0], ["Si", "2d", "1/3", "2/3", 0.5], ["Si", "6k", 0.2172, 0, 0.5], ["O", "3f", 0.5, 0, 0]], "relaxed_in": "r²SCAN", "starting_structure": "a measured one from the Crystallography Open Database"}, "ground_state": {"method": "r²SCAN", "program": "dft", "energy_above_hull_meV_per_atom": 8, "magnetic_order": "none"}, "notes_on_the_results": {"notes": ["The line at 40 cm⁻¹ would turn imaginary within the range of volume, so its slope holds only close to the relaxed crystal.", "If it's really a metal, free electrons largely hide the infrared lines.", "An imaginary frequency means that in r²SCAN the crystal would distort along that vibration. Moving the atoms along the vibration at 82i cm⁻¹ would lower the space group to Amm2, or further, depending on how its components are combined.", "No shift counts as a value, since the structure is unstable as calculated.", "Its harmonic spectrum, by frozen waves, has a mode of 80i cm⁻¹ at M, so the crystal may distort at 0 K, and all of this is for the undistorted structure."]}, "run_times": {"this_property": ["r²SCAN relaxation in a fixed cell, 5 runs (21 atoms, 275 k-points): from 18 s (1 step) to 29 s (3 steps) on 16 vCPUs (AMD EPYC), summing to 2.0 min.", "r²SCAN DFPT Γ-point phonons with their ground state, 3 runs (21 atoms, 275 k-points): 36 to 45 min each on 16 vCPUs (AMD EPYC), summing to 2.0 h.", "Together these used 32 vCPU-hours."]}}